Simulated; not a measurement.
{"formula": "Li2In2SiS6", "space_group": "Cc", "property": "relaxed structure and ground state", "method": {"name": "PBE", "program": "VASP 6.6.1", "in_general": "The crystal is relaxed with density functional theory in VASP, a plane-wave PAW code, using PBE, a GGA functional, with spin. DFT starts from a learned potential's guess (PET-MAD or PET-OMat) where that lies near the starting structure, and from the starting structure too where the guess goes far. A few collinear magnetic orders are tried wherever a moment survives, and the relaxation keeps the starting symmetry unless such an order lowers it. All this is at 0 K, for perfectly ordered crystals, without zero-point energy, spin–orbit coupling, a Hubbard U or long-range dispersion forces. VASP gives the energies, forces and stresses, and our own optimiser moves the atoms and the cell, with the stress corrected for the finite cutoff."}, "values": {"volume_Å3_per_atom": 22.93, "density_g_per_cm3": 3.05, "formation_energy_eV_per_atom": -0.872, "band_gap_eV": 2.13, "least_direct_gap_eV": 2.13, "magnetic_order": "none"}, "structure": {"cell": {"a": 12.273, "b": 7.143, "c": 12.253, "beta": 110.06}, "sites": [["Li", "4a", 0, 0.1025, 0], ["Li", "4a", 0.208, 0.2966, 0.6593], ["In", "4a", 0.0196, 0.4018, 0.3083], ["In", "4a", 0.3439, 0.0687, 0.0039], ["Si", "4a", 0.273, 0.2288, 0.248], ["S", "4a", 0.0154, 0.2536, 0.4912], ["S", "4a", 0.2006, 0.2542, 0.0637], ["S", "4a", 0.2064, 0.0184, 0.7985], ["S", "4a", 0.2238, 0.4734, 0.3207], ["S", "4a", 0.394, 0.23, 0.6177], ["S", "4a", 0.4574, 0.2419, 0.3059]], "relaxed_in": "PBE", "starting_structure": "a measured one from the Crystallography Open Database", "before_relaxation": {"space_group": "Cc", "cell": {"a": 12.074, "b": 7.022, "c": 12.08, "beta": 110.06}, "sites": [["Li", "4a", 0, 0.0979, 0], ["Li", "4a", 0.2106, 0.3069, 0.6538], ["In", "4a", 0.0235, 0.402, 0.3089], ["In", "4a", 0.3443, 0.0703, 0.0039], ["Si", "4a", 0.2761, 0.2326, 0.2491], ["S", "4a", 0.0171, 0.2553, 0.4912], ["S", "4a", 0.2023, 0.2611, 0.0637], ["S", "4a", 0.2066, 0.0141, 0.7994], ["S", "4a", 0.2287, 0.4776, 0.3252], ["S", "4a", 0.397, 0.2287, 0.6183], ["S", "4a", 0.4616, 0.2431, 0.3035]]}}, "measured": ["Measured at an unlisted temperature: a = 12.074 Å, b = 7.022 Å, c = 12.080 Å and β = 110.06° (Yin et al., Inorganic Chemistry, 2012; COD 4329223). The relaxed volume is 4.9% larger. In the measured cell, the relaxed fractional coordinates put every atom within 0.10 Å of its measured place."], "notes_on_the_results": {"notes": ["Relaxed Li₂In₂SiS₆: space group Cc, 22 atoms in the primitive cell, 22.93 Å³ per atom, 3.05 g/cm³", "Neighbours: Li1 and Li2 have 4 S at 2.51 to 2.62 Å [LiS₄, with angles of 88 to 123°]. In1 and In2 have 4 S at 2.50 to 2.54 Å [InS₄ tetrahedron, angles 94 to 119°]. Si has 4 S (3 at 2.13 and 1 at 2.14 Å) [SiS₄ tetrahedron, angles 104 to 114°]. S1 and S5 have 2 In at 2.50 to 2.51 Å and 2 Li at 2.55 to 2.57 Å. S2, S3, S4 and S6 have 1 Si at 2.13 to 2.14 Å, 1 In at 2.50 to 2.54 Å and 1 Li at 2.51 to 2.62 Å. The shortest Li–Si distance is 3.57 Å, In–Si 3.58 Å, In–In 3.74 Å, Li–In 3.85 Å and Li–Li 3.88 Å.", "DFT ends in this structure both from the starting structure and from a learned potential's guess.", "Formation energy: −0.872 eV per atom, from bcc Li (space group Im-3m), tetragonal In (space group I4/mmm), Si (space group Fd-3m) and orthorhombic S₈ (space group Fddd).", "Magnetism: no moments survive from a start with parallel spins.", "Band gap (PBE): 2.13 eV, direct, at Γ."]}, "run_times": {"this_calculation": ["The learned potential PET-MAD, first guess at the structure, which DFT may not use (22 atoms): 13 s on 4 vCPUs (AMD EPYC).", "VASP, PBE single point, 3 runs (22 atoms): from 49 s (15 k-points, spin-polarised, light settings) to 2.1 min (50 k-points) on 32 vCPUs, summing to 4.1 min.", "The learned potential PET-OMat, finite-difference Hessian to precondition DFT's relaxation, 2 runs (22 atoms): 12 to 14 s each on 4 vCPUs (AMD EPYC).", "VASP, PBE relaxation, 2 runs (22 atoms): 2.0 min (9 k-points, 5 steps) and 2.2 min (15 k-points, 3 steps) on 32 vCPUs (AMD EPYC).", "VASP, PBE single point with band energies (22 atoms, 24 k-points, bands at 59 k-points): 6.2 min on 32 vCPUs (AMD EPYC).", "Together these used 7.8 vCPU-hours."]}}